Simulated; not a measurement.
{"formula": "Sr2Cu2O5", "space_group": "Pbam", "property": "lattice thermal conductivity", "of": {"temperature_K": 600}, "method": {"name": "the phonons' Boltzmann equation with three-phonon, four-phonon and isotope scattering but none by electrons, and wave-like tunnelling between branches, on forces from r²SCAN", "program": "The DFT code, phono3py 4.13 and FourPhonon 1.3, with our own scripts for the force constants", "known_error": "In our tests near 300 K, some in PBEsol, crystals that were too anharmonic for this method or had imaginary modes came out at 0.3 to 4 times the measured value."}, "notes": ["The crystal is taken as perfectly ordered, and any mixing of its elements on one kind of site, as in a solid solution, would usually lower the conductivity, and greatly if their masses differ widely.", "In r²SCAN the crystal has no gap, or one of under 0.1 eV. Heat that electrons carry, which is most of a good metal's, is left out, and so is their scattering of phonons. In our test, InAs, InSb and black phosphorus, whose calculated gaps are under 0.1 eV, came within 13% of their measured conductivities. Cu, TiC and θ-TaN came within 15% of the lattice's part in published calculations that have that scattering, but W was 4 times as high. Al was about 2 to 3.5 times as high as published even without it. TiN, HfN, TaC and NbC, which were checked for their high values, were 4 to 9 times as high as published lattice parts.", "The supercells' electrons are smeared by 0.2 eV, which weakens any anomaly that comes from the Fermi surface.", "Wavevectors q are in the reciprocal axes of the conventional cell."], "caution": "Some of these results are doubtful; see the notes after them.", "structure": {"cell": {"a": 5.481, "b": 10.898, "c": 3.695}, "sites": [["Sr", "4g", 0.2168, 0.1348, 0], ["Cu", "4h", 0.2436, 0.3783, 0.5], ["O", "2b", 0, 0, 0.5], ["O", "4g", 0.2022, 0.4027, 0], ["O", "4h", 0.0105, 0.732, 0.5]], "relaxed_in": "r²SCAN", "starting_structure": "a calculated one from the Materials Project"}, "values": {"conductivity_W_per_m_K": null}, "ground_state": {"method": "r²SCAN", "program": "dft", "energy_above_hull_meV_per_atom": 55, "magnetic_order": "none"}, "notes_on_the_results": {"notes": ["The conductivity isn't settled, since at 600 K the calculated widths of its phonons are on average 9.6% of their frequencies, and we trust this perturbation theory only up to 8%. The fitted force constants give no imaginary phonon.", "The solution itself came to 1.68 W/(m K), as a mean over directions. That and the figures below may be far off, and count as no values. In our tests, crystals that were too anharmonic mostly came out at 0.4 to 0.9 times their measured conductivities, but CuI at 4 times. The force constants were fitted to the forces in 78 randomly displaced supercells, without the long-range forces of Born charges, which need a gap.", "By direction, the solution came to 1.53 W/(m K) along a, 1.56 along b and 1.96 along c.", "The heat capacity is 3.22 MJ/(m³ K). In displacements as large as classical thermal motion's, the cubic forces are 30% of the harmonic ones. The strongest bonds set that figure, which says little of a loosely held atom. Over all the modes, most of which carry little heat, the phonons' widths are on average 9.6% of their frequencies. Four-phonon collisions make 17% of the scattering of those that carry the heat.", "Half of the heat is carried by phonons below 71 cm⁻¹, and nine tenths below 210, in a spectrum that reaches 601. Half is carried by free paths of over 5.6 nm, in modes that hold 0.84% of the heat capacity. Half is carried by phonons that are faster than 3.0 km/s, and half by those that live longer than 1.6 ps. These medians follow whichever modes still carry the heat, so more scattering can raise them.", "By frequency, in steps of 50 cm⁻¹ from zero, the shares of the heat are 32, 38, 12, 7, 2, 1 and 2%, with 5% above 350. By branch, counted from the lowest at each wavevector, the first 6 carry 20, 22, 21, 5, 6 and 2%, and the other 48 together 24%.", "These are the 8 modes with the largest shares of the heat on this mesh of 495 wavevectors, each with its number of equivalent wavevectors, its frequency, speed and lifetime, and their joint share: branch 3 at q = (0, 1/5, 0), ×2, 34 cm⁻¹, 5.3 km/s, 15 ps, 4.2%; branch 1 at q = (0, 1/5, 0), ×2, 20 cm⁻¹, 3.2 km/s, 22 ps, 2.2%; branch 2 at q = (1/9, 1/5, 0), ×4, 31 cm⁻¹, 3.4 km/s, 9.6 ps, 2.2%; branch 3 at q = (0, 1/5, 1/11), ×4, 63 cm⁻¹, 5.8 km/s, 2.9 ps, 2.1%; branch 3 at q = (0, 0, 1/11), ×2, 52 cm⁻¹, 6.0 km/s, 3.9 ps, 2.1%; branch 1 at q = (1/9, 0, 0), ×2, 24 cm⁻¹, 3.5 km/s, 14 ps, 2.0%; branch 1 at q = (0, 0, 1/11), ×2, 27 cm⁻¹, 3.3 km/s, 12 ps, 1.9%; branch 3 at q = (1/9, 0, 0), ×2, 38 cm⁻¹, 5.5 km/s, 5.4 ps, 1.8%. The modes nearest Γ also stand for the longer waves that the mesh misses, so their shares, and those of the lowest frequencies, depend on the mesh. The four-phonon rates are sampled at random, so the lifetime and share of a mode that is scattered mostly that way can be far off.", "It would be 16% higher without four-phonon scattering, the same with one isotope of each element, and the same by relaxation times. Tunnelling between modes gives 31% of it, or 0.52 W/(m K), which is left out of the shares of the heat above. Our own correction for the longest sound waves, which phono3py's mesh samples poorly, gives 9% of the conductivity. In grains of 100 nm, whose walls scatter every phonon, it is 1.54 W/(m K), or 92% as much. Of the heat in those grains, tunnelling aside, half is carried below 78 cm⁻¹ and nine tenths below 237, and the lowest three branches carry 58%. With the bulk crystal's tunnelling, the conductivity within such a grain is 1.40 W/(m K) along a, 1.38 along b and 1.83 along c. Tunnelling isn't calculated again for the mean values without four-phonon scattering, with one isotope of each element and in grains, but is held at 0.52 W/(m K).", "By the fitted force constants, the lowest optical mode at Γ is 86 cm⁻¹, moving the atoms mostly along a, with 67% of its kinetic energy on Sr, 23% on Cu and 10% on O; and the lowest mode of the waves that double the cell, at q = (0, 1/2, 0), is 49 cm⁻¹, moving the atoms mostly along c, with 49% of its kinetic energy on Sr, 32% on Cu and 20% on O.", "At 600 K its phonons are strongly damped. Heat then also shifts their frequencies, which is left out, and can change the value by a third or more.", "A separate calculation of its harmonic spectrum, by frozen waves, found no imaginary mode at its own wavevectors.", "The remaining notes are on the crystal's structure and ground state.", "Learned potentials relaxed some other structures of this formula and put them higher, and DFT didn't calculate them, so one may still be lower.", "By the formula's charges, there are holes on its Cu or its anions, which r²SCAN may spread too far. So the real crystal may have moments or a gap, as most other salts with such holes do in our calculations."]}, "run_times": {"this_property": ["Drawing of randomly displaced supercells: 2 s on 4 vCPUs (AMD EPYC).", "r²SCAN single point, 82 runs: from 25 s (54 atoms, 36 k-points) to 90 s (90 atoms, 36 k-points) on 16 vCPUs (AMD EPYC), summing to 67 min.", "phono3py and FourPhonon, phonon Boltzmann transport with three-phonon scattering and randomly sampled four-phonon processes, after a fit of force constants to given forces (18 atoms, 495 three-phonon q-points): 4.7 min on 16 vCPUs (AMD EPYC).", "Together these used 19 vCPU-hours."]}}